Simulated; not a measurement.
{"formula": "Ba3Pt7Cu2", "space_group": "R-3m", "property": "plasma frequency and Fermi velocity", "method": {"name": "r²SCAN", "program": "The DFT code and BoltzTraP2 26.3.1", "known_error": "In our tests on 28 metals, its plasma frequencies missed the measured ones by 13% in the median and were mostly too high, most of all in the magnets Fe and FeSn, at 1.7 and 2.6 times the measured."}, "notes": ["BoltzTraP2 interpolated the bands from 98 irreducible k-points. The sums over the Fermi surface are at 300 K, without spin–orbit coupling. The plasma frequency is Drude's, unscreened. All electrons are taken to have one mean free path λ, which isn't calculated. Correlations that make electrons heavier are left out."], "values": {"plasma_frequency_eV": 2.67, "rms_fermi_velocity_1e5_m_per_s": 3.69, "resistivity_times_mean_free_path_1e-16_ohm_m2": 27.7, "lowest_plasma_frequency_eV": 1.74, "highest_plasma_frequency_eV": 3.03, "resistivity_times_mean_free_path_along_best_axis_1e-16_ohm_m2": 22.4, "resistivity_times_mean_free_path_along_worst_axis_1e-16_ohm_m2": 51.8}, "structure": {"cell": {"a": 5.578, "c": 26.3}, "sites": [["Ba", "3a", 0, 0, 0], ["Ba", "6c", 0, 0, 0.1405], ["Pt", "3b", 0, 0, 0.5], ["Pt", "18h", 0.1668, 0.8332, 0.4112], ["Cu", "6c", 0, 0, 0.3328]], "relaxed_in": "r²SCAN", "starting_structure": "a calculated one from the Alexandria database"}, "ground_state": {"method": "r²SCAN", "program": "dft", "energy_above_hull_meV_per_atom": 9, "magnetic_order": "none"}, "notes_on_the_results": {"notes": ["The plasma frequency is 3.03 eV in the ab plane and 1.74 along c, with a root mean square of 2.67. On their own k-mesh, these sums have 0.39 states per eV and atom at the Fermi level.", "The resistivity times λ is 22.4 × 10⁻¹⁶ Ω m² in the ab plane and 51.8 along c, with a harmonic mean of 27.7."]}, "run_times": {"this_property": ["r²SCAN single point with band energies (12 atoms, 196 k-points, bands at 42 k-points): 22 s on 4 vCPUs (AMD EPYC).", "r²SCAN single point with band energies, 2 runs (12 atoms, 196 k-points): 11 s (bands at 98 k-points) and 33 s (bands at 320 k-points) on 16 vCPUs (AMD EPYC).", "BoltzTraP2, band interpolation and Boltzmann transport, 2 runs (12 atoms, 7 bands): 3 s (42 irreducible k-points) and 3 s (98 irreducible k-points) on 4 vCPUs (Intel Xeon).", "Together these used 14 vCPU-minutes."]}}